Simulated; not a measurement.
{"formula": "ScMn2Pd8", "space_group": "C2/m", "property": "plasma frequency and Fermi velocity", "method": {"name": "r²SCAN", "program": "The DFT code and BoltzTraP2 26.3.1", "known_error": "In our tests on 28 metals, its plasma frequencies missed the measured ones by 13% in the median and were mostly too high, most of all in the magnets Fe and FeSn, at 1.7 and 2.6 times the measured."}, "notes": ["BoltzTraP2 interpolated the bands from 2740 irreducible k-points. The sums over the Fermi surface are at 300 K, without spin–orbit coupling. The plasma frequency is Drude's, unscreened. All electrons are taken to have one mean free path λ, which isn't calculated. Correlations that make electrons heavier are left out.", "These are the figures of the magnetic order that is given, and can change much with that order.", "The remaining notes are on the crystal's structure and ground state.", "r²SCAN can give a metal moments that are too large, or that the real one lacks, and can choose the wrong order."], "structure": {"cell": {"a": 14.031, "b": 4.001, "c": 6.211, "beta": 106.11}, "sites": [["Sc", "2a", 0, 0, 0], ["Mn", "4i", 0.2749, 0, 0.3526], ["Pd", "4i", 0.0967, 0, 0.4616], ["Pd", "4i", 0.1816, 0, 0.9173], ["Pd", "4i", 0.3588, 0, 0.8077], ["Pd", "4i", 0.4561, 0, 0.2741]], "relaxed_in": "r²SCAN", "starting_structure": "a calculated one from the Alexandria database"}, "values": {"plasma_frequency_eV": 3.29, "rms_fermi_velocity_1e5_m_per_s": 4.59, "resistivity_times_mean_free_path_1e-16_ohm_m2": 22.8, "lowest_plasma_frequency_eV": 3.03, "highest_plasma_frequency_eV": 3.74, "resistivity_times_mean_free_path_along_best_axis_1e-16_ohm_m2": 17.4, "resistivity_times_mean_free_path_along_worst_axis_1e-16_ohm_m2": 28.4}, "ground_state": {"method": "r²SCAN", "program": "dft", "energy_above_hull_meV_per_atom": 30, "magnetic_order": "antiferromagnetic"}, "notes_on_the_results": {"notes": ["The plasma frequency is 3.74 eV at 2° from the normal to the bc plane and 3.03 across that direction, with a root mean square of 3.29. On their own k-mesh, these sums have 0.30 states per eV and atom at the Fermi level.", "The resistivity times λ is 17.4 × 10⁻¹⁶ Ω m² normal to the bc plane, 25.7 along b and 28.4 along c, with a harmonic mean of 22.8."]}, "run_times": {"this_property": ["r²SCAN single point with band energies, 15 runs (11 atoms, 576 k-points, spin-polarised): from 48 s (bands at 128 k-points) to 1.9 min (bands at 392 k-points) on 16 vCPUs (AMD EPYC), summing to 19 min.", "BoltzTraP2, band interpolation and Boltzmann transport, 4 runs (11 atoms, 14 bands): from 5 s (128 irreducible k-points) to 55 s (2,740 irreducible k-points) on 4 vCPUs (AMD EPYC), summing to 77 s.", "Together these used 5.2 vCPU-hours."]}}